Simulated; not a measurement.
{"formula": "Na3Ca3AlP4", "space_group": "P6_3mc", "property": "band gap", "method": {"name": "HSE06, without phonons or spin–orbit coupling, but for the values that name the coupling", "program": "dft", "known_error": "In our tests on 150 semiconductors to which it gave 1 to 4 eV, HSE06 missed the measured gap by 0.3 eV on average, and was up to about 1 eV too narrow in ionic ones."}, "values": {"band_gap_eV": 1.91, "gap_type": "direct", "valence_top_at": "Γ", "conduction_bottom_at": "Γ", "least_direct_gap_eV": 1.91, "band_gap_with_spin_orbit_eV": 1.91}, "structure": {"cell": {"a": 9.158, "c": 7.025}, "sites": [["Na", "6c", 0.1357, 0.8643, 0], ["Ca", "6c", 0.474, 0.526, 0.3301], ["Al", "2b", "1/3", "2/3", 0.7096], ["P", "2b", "1/3", "2/3", 0.0546], ["P", "6c", 0.1919, 0.8081, 0.603]], "relaxed_in": "r²SCAN", "starting_structure": "a measured one from the Crystallography Open Database"}, "ground_state": {"method": "r²SCAN", "program": "dft", "energy_above_hull_meV_per_atom": 0, "band_gap_eV": 1.55, "magnetic_order": "none"}, "notes_on_the_results": {"notes": ["Spin–orbit coupling doesn't change the gap in r²SCAN on this structure, and so is taken not to change HSE06's."]}, "run_times": {"this_property": ["HSE06 single point with band energies (22 atoms, 36 k-points, bands at 1 k-point): 38 s on 16 vCPUs (AMD EPYC).", "r²SCAN+SOC single point with band energies (22 atoms, 36 k-points, with a search for the band edges over many further k-points): 89 s on 16 vCPUs (AMD EPYC).", "Together these used 34 vCPU-minutes.", "Of these, the runs added for a study of the band edges with spin–orbit coupling (methods run: r²SCAN+SOC) used 24 vCPU-minutes.", "A calculation may also rest on runs that weren't added for it."]}}